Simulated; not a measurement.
{"formula": "LaRuPd2Ga4", "space_group": "R-3m", "property": "Bader charges", "method": {"name": "r²SCAN, with Bader's analysis of the density", "program": "our DFT code", "known_error": "In our tests on over 100 crystals, our DFT code's and VASP's mean charges of an element differed by 0.01 e in the median, and by about 0.3 e at most, in perchlorates, where our DFT code's match a calculation with all the electrons."}, "notes": ["Sites are numbered by element in the order of the structure's list, and are given only where an element's atoms differ by 0.05 e or more.", "A Bader charge is not an oxidation state: in a salt it's usually smaller, and in an alloy it also counts how the atoms share the space.", "Our own script averages the atoms' charges, and gives any maximum of the density on a bond between two like atoms of a non-metal or metalloid to those atoms.", "Electrons between the atoms, as in an electride, count as an atom's unless the density has a maximum there."], "structure": {"cell": {"a": 4.245, "c": 27.306}, "sites": [["La", "3a", 0, 0, 0], ["Ru", "3b", 0, 0, 0.5], ["Pd", "6c", 0, 0, 0.2325], ["Ga", "6c", 0, 0, 0.135], ["Ga", "6c", 0, 0, 0.4051]], "relaxed_in": "r²SCAN", "starting_structure": "a calculated one from the Alexandria database"}, "values": {"mean_charges_e": {"La": 1.48, "Ru": -0.61, "Pd": -0.81, "Ga": 0.19}, "charges_of_unlike_sites_e": {"Ga1": 0.51, "Ga2": -0.14}, "mean_basin_volumes_Å3": {"La": 23.9, "Ru": 16.7, "Pd": 19.9, "Ga": 15.4}}, "ground_state": {"method": "r²SCAN", "program": "our DFT code", "energy_above_hull_meV_per_atom": 77, "magnetic_order": "none"}, "run_times": {"this_property": ["Our DFT code, r²SCAN single point with Bader charges (8 atoms, 722 k-points): 36 s on 4 vCPUs (AMD EPYC)."]}}